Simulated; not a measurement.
{"property": "how strain changes a hop's barrier", "host": "silicon", "formula": "Si", "defect": "an interstitial O", "symbol": "O_i", "method": "Plane-wave PAW DFT, in a supercell of 256 sites with one k-point away from Γ, Gaussian smearing of 0.01 eV and no symmetry, at 0 K and without vibrations, dispersion or spin–orbit coupling. The starts are the lowest form and the highest saddle of the lowest path for long-range travel that a search with elastic bands had found in r²SCAN, without strain and with an older build. r²SCAN relaxed the atoms to 0.005 eV/Å without strain, and to 0.01 at each strain of the series. The saddle, to twice those forces, came from a minimum-mode search that tested its curvature and order once but not its ends, and was mostly followed by relaxations across that mode and our own Newton steps along it. HSE06, PBEsol and DD-r²SCAN each moved the atoms again, without strain. Each method has its own lattice and elastic constants, and its cutoff's middle is 570 eV in r²SCAN, 510 eV in HSE06, 510 eV in PBEsol and 570 eV in DD-r²SCAN. DD-r²SCAN is a dielectric-dependent global hybrid on r²SCAN, whose 8.5% of exact exchange is the inverse of r²SCAN's optical permittivity. Each relaxed cell was searched for lower electronic states. A strained one starts from the unstrained structure and magnetic order, so another form may come lower under strain. Dipoles come from the stress less the perfect supercell's, averaged over the defect's own symmetry.", "known_error": "This kind missed its check against measurements. The main methods missed five measured migration volumes, all small, by 93% of their mean size on average. Only one was in a host with a gap, germanium, where r²SCAN has the right sign but over twice the size. No saddle's anisotropy was checked. A migration volume can depend on the supercell's size, mostly in oxides and Ge. In r²SCAN a larger supercell changed 13 of 77 migration volumes by over 10% and 0.5 Å³, with a median of 19% among those. Ten of them were among the 32 in oxides, and two among the five in Ge.", "definitions": "Strain and stress are positive in tension. The conventional cell's a lies along x and its b in the plane of x and y, and tensors are listed as xx, yy, zz, yz, xz and xy. The elastic dipole is minus the formation energy's slope in the strain, with the atoms' chemical potentials fixed. The relaxation volume is that energy's slope in the pressure, where 1 Å³ is 6.24 meV/GPa. It's the crystal's change of volume at a fixed number of sites. An atom's listed neighbours are only its nearest, and may leave out bonds that are over about a tenth longer. The barrier is the saddle's energy over the lowest form's, which needn't lie beside it, and leaves out the defect's formation. The migration dipole is the saddle's less the mean over the lowest form's orientations, and a positive migration volume means that pressure raises the barrier. Under biaxial strain the crystal is a film on the named plane with a free face, and under uniaxial stress a bar along the named direction with free sides, both by linear elasticity. Slopes are for the printed orientation under each equivalent plane or direction. The series takes at each sign the one that lowers the energy most, as if the defect could turn, and does so for the form and the saddle separately, so it gives the easiest copy of this hop, which needn't be enough for long-range travel. The barrier's slopes hold only while a strain splits the lowest form's orientations by less than kT.", "notes": ["This charge needn't be the stable one at a given Fermi level.", "In r²SCAN the program doubted the state or energy of the saddle (replaced_spins).", "PBEsol has no value for the saddle, since an atom moved 0.45 Å from r²SCAN's structure.", "In r²SCAN a first try at the saddle didn't finish, so its limits on the forces are 2.5 times the usual ones.", "In r²SCAN the search for lower electronic states lowered the saddle by 0.02 eV, and the values are for that lower state.", "At a volume change of -1.5% in r²SCAN, the saddle may have changed its form, as its spin moved and its energy is 38 meV lower than the stresses account for.", "At a volume change of +1.5% in r²SCAN, the saddle may have changed its form, as its spin moved and its energy is 48 meV lower than the stresses account for.", "At a volume change of +1.5% in r²SCAN, the search took the saddle to another electronic state, 0.02 eV lower.", "At a biaxial strain of -2% in r²SCAN, the saddle may have changed its form, as an atom moved 0.23 Å and its energy is 25 meV lower than the stresses account for.", "At a biaxial strain of +1% in r²SCAN, the saddle may have changed its form, as its spin moved and its energy is 48 meV lower than the stresses account for.", "At a biaxial strain of +1% in r²SCAN, the search took the saddle to another electronic state, 0.03 eV lower.", "At a biaxial strain of +2% in r²SCAN, the saddle may have changed its form, as its spin moved.", "At a uniaxial strain of +1% in r²SCAN, the saddle may have changed its form, as its spin moved and its energy is 45 meV lower than the stresses account for.", "At a uniaxial strain of +1% in r²SCAN, the search took the saddle to another electronic state, 0.02 eV lower."], "host_crystal": {"space_group": "Fd-3m", "a_b_c_Å": {"r²SCAN": [5.444, 5.444, 5.444], "HSE06": [5.439, 5.439, 5.439], "PBEsol": [5.432, 5.432, 5.432], "DD-r²SCAN": [5.438, 5.438, 5.438]}, "volume_per_atom_Å3": {"r²SCAN": 20.17, "HSE06": 20.11, "PBEsol": 20.04, "DD-r²SCAN": 20.1}, "bulk_modulus_GPa": {"r²SCAN": 97, "HSE06": 98, "PBEsol": 94, "DD-r²SCAN": 99}, "elastic_constants_in_r²SCAN_GPa": {"C11": 168, "C12": 61, "C44": 81}, "band_gap_eV": {"r²SCAN": 0.77, "HSE06": 1.14, "PBEsol": 0.47, "DD-r²SCAN": 1.13}, "gap_under_pressure_meV_per_GPa": {"r²SCAN": -17.7, "HSE06": -17.8, "PBEsol": -18.8, "DD-r²SCAN": -17.0}}, "lowest_form": {"charge": 0, "net_spin_μB": 0, "structure_in_r²SCAN": {"point_group_within_0.04_Å": "1", "in_words": "One O lies between the sites, with 2 Si at 1.61 Å. The host's other largest moves are Si by 0.43 Å and Si by 0.43 Å.", "nearest_atoms_Å": ["O 0.00 0.00 0.00", "Si 0.83 0.95 1.00", "Si -1.02 -0.91 -0.85"]}, "Bader_charges_and_volumes_in_r²SCAN": "O -1.73 e and 15.9 Å³", "elastic_dipole_eV": {"r²SCAN": [7.5, 7.5, 7.5, 5.1, 5.1, 5.1], "HSE06": [7.7, 7.7, 7.7, 5.1, 5.1, 5.1], "PBEsol": [6.7, 6.8, 6.7, 4.5, 4.5, 4.5], "DD-r²SCAN": [7.6, 7.6, 7.6, 5.2, 5.2, 5.2]}, "relaxation_volume_Å3": {"r²SCAN": 12.4, "HSE06": 12.6, "PBEsol": 11.5, "DD-r²SCAN": 12.4}}, "saddle": {"charge": 0, "net_spin_μB": 0, "structure_in_r²SCAN": {"point_group_within_0.04_Å": "mm2", "in_words": "One O lies between the sites, with 3 Si at 1.73 to 1.86 Å. The host's other largest moves are Si by 0.43 Å. The largest moments, in μB, are -0.12 on Si and 0.12 on Si.", "nearest_atoms_Å": ["O 0.00 0.00 0.00", "Si 0.00 1.73 0.00", "Si -1.31 -0.20 -1.31", "Si 1.31 -0.20 1.31"]}, "elastic_dipole_eV": {"r²SCAN": [1.7, 6.4, 1.7, 0.0, -1.9, 0.0], "HSE06": [1.2, 6.9, 1.2, 0.0, -2.8, 0.0], "DD-r²SCAN": [1.8, 6.3, 1.8, 0.0, -1.8, 0.0]}, "relaxation_volume_Å3": {"r²SCAN": 5.4, "HSE06": 5.1, "DD-r²SCAN": 5.4}}, "hop": {"largest_moves_between_its_ends": "O by (1.1, -0.1, 1.5) Å", "barrier_eV": {"r²SCAN": 2.53, "HSE06": 2.67, "DD-r²SCAN": 2.61}, "migration_dipole_eV": {"r²SCAN": [-5.7, -1.1, -5.7, 0.0, -1.9, 0.0], "HSE06": [-6.5, -0.8, -6.5, 0.0, -2.8, 0.0], "DD-r²SCAN": [-5.8, -1.3, -5.8, 0.0, -1.8, 0.0]}, "migration_volume_Å3": {"r²SCAN": -6.9, "HSE06": -7.5, "DD-r²SCAN": -7.0}, "slopes_of_the_barrier": {"meV_per_%_of_biaxial_strain": {"(0 0 1), (1 0 0)": {"r²SCAN": 26, "HSE06": 25, "DD-r²SCAN": 29}, "(0 1 0)": {"r²SCAN": 106, "HSE06": 123, "DD-r²SCAN": 106}}, "meV_per_%_of_strain_under_uniaxial_stress": {"[1 1 0], [1 -1 0], [0 1 1], [0 1 -1]": {"r²SCAN": 12, "HSE06": 12, "DD-r²SCAN": 13}, "[1 0 -1]": {"r²SCAN": 30, "HSE06": 28, "DD-r²SCAN": 30}, "[1 0 1]": {"r²SCAN": 70, "HSE06": 87, "DD-r²SCAN": 69}}}, "classical_rates_with_an_assumed_prefactor_of_1e13_per_s": {"at_400_°C": {"log10_of_hops_per_s": {"r²SCAN": -5.9, "HSE06": -7.0, "DD-r²SCAN": -6.5}, "factor_at_1_GPa_of_pressure": {"r²SCAN": 2.1, "HSE06": 2.2, "DD-r²SCAN": 2.1}, "range_of_the_methods_in_decades": 1.1}, "at_1000_°C": {"log10_of_hops_per_s": {"r²SCAN": 3.0, "HSE06": 2.4, "DD-r²SCAN": 2.7}, "factor_at_1_GPa_of_pressure": {"r²SCAN": 1.5, "HSE06": 1.5, "DD-r²SCAN": 1.5}, "range_of_the_methods_in_decades": 0.6}}}, "agreement_of_the_methods": "Each of the defect's volumes and slopes has 3 to 4 methods. Of the 8 that aren't close to zero, they agree on every sign, and their range is a median 11% of the largest size.", "series_in_r²SCAN": {"hydrostatic_pressure": {"volume_change_%": [-1.5, 0.0, 1.5], "pressure_GPa": [1.5, 0.0, -1.4], "lowest_form": {"change_in_formation_energy_meV": [113, 0, -111], "mean_distance_from_O_to_its_2_nearest_Si_Å": [1.61, 1.609, 1.61]}, "saddle": {"change_in_formation_energy_meV": [16, 0, -101], "mean_distance_from_O_to_its_3_nearest_Si_Å": [1.827, 1.817, 1.843]}, "barrier_eV": [2.43, 2.527, 2.537]}, "biaxial_strain_on_(0 0 1)_unless_another_is_named": {"strain_%": [-2.0, -1.0, 0.0, 1.0, 2.0], "stress_GPa": [-3.91, -1.9, 0.0, 1.78, 3.46], "volume_change_per_unit_strain": 1.27, "lowest_form": {"change_in_formation_energy_meV": [186, 94, 0, -94, -188], "mean_distance_from_O_to_its_2_nearest_Si_Å": [1.613, 1.611, 1.609, 1.61, 1.611]}, "saddle": {"plane": ["(0 1 0)", "(0 1 0)", null, "(0 0 1)", "(0 0 1)"], "change_in_formation_energy_meV": [-181, -34, 0, -124, -213], "mean_distance_from_O_to_its_3_nearest_Si_Å": [1.794, 1.802, 1.817, 1.839, 1.843]}, "barrier_eV": [2.16, 2.399, 2.527, 2.497, 2.502]}, "uniaxial_stress_along_[1 1 0]_unless_another_is_named": {"strain_%": [-1.0, 0.0, 1.0], "stress_GPa": [-1.76, 0.0, 1.69], "volume_change_per_unit_strain": 0.59, "lowest_form": {"direction": ["[1 -1 0]", null, "[1 1 0]"], "change_in_formation_energy_meV": [-11, 0, -98], "mean_distance_from_O_to_its_2_nearest_Si_Å": [1.609, 1.609, 1.61]}, "saddle": {"direction": ["[1 0 1]", null, "[1 1 0]"], "change_in_formation_energy_meV": [-42, 0, -81], "mean_distance_from_O_to_its_3_nearest_Si_Å": [1.804, 1.817, 1.837]}, "barrier_eV": [2.496, 2.527, 2.544]}}, "run_times": ["r²SCAN relaxation and search for lower states of the perfect supercell, in the DFT code (256 atoms): 229 s on 16 vCPUs (AMD EPYC).", "r²SCAN relaxation and search for lower states, in the DFT code (257 atoms): 272 s on 16 vCPUs (AMD EPYC).", "r²SCAN relaxations and searches for lower states under strain of the perfect supercell, in the DFT code, 6 runs (256 atoms): 250 to 488 s each on 16 vCPUs (AMD EPYC).", "r²SCAN relaxations and searches for lower states under strain, in the DFT code (257 atoms): 1,615 s on 16 vCPUs (AMD EPYC).", "r²SCAN saddle search and search for lower states, in the DFT code, 2 runs (257 atoms): 4,429 to 5,874 s each on 16 vCPUs (AMD EPYC).", "r²SCAN saddle searches and searches for lower states under strain, in the DFT code (257 atoms): 6,596 s on 16 vCPUs (AMD EPYC).", "HSE06 relaxation and search for lower states of the perfect supercell, in the DFT code (256 atoms): 48 s on one H200.", "HSE06 relaxation and search for lower states, in the DFT code (257 atoms): 60 s on one H200.", "HSE06 saddle search and search for lower states, in the DFT code (257 atoms): 101 s on one H200.", "PBEsol relaxation and search for lower states of the perfect supercell, in the DFT code (256 atoms): 74 s on 16 vCPUs (AMD EPYC).", "PBEsol relaxation and search for lower states, in the DFT code (257 atoms): 124 s on 16 vCPUs (AMD EPYC).", "PBEsol saddle search and search for lower states, in the DFT code (257 atoms): 2,281 s on 16 vCPUs (AMD EPYC).", "DD-r²SCAN relaxation and search for lower states of the perfect supercell, in the DFT code (256 atoms): 62 s on one H200.", "DD-r²SCAN relaxation and search for lower states, in the DFT code (257 atoms): 75 s on one H200.", "DD-r²SCAN saddle search and search for lower states, in the DFT code (257 atoms): 90 s on one H100."]}